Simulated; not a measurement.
{"formula": "LiEuP4O12", "space_group": "C2/c", "property": "refractive index and optical absorption", "method": {"name": "r²SCAN by independent particles, moved to HSE06's gap, without excitons, local fields, phonons or spin–orbit coupling", "program": "dft", "known_error": "We have no test on magnets, and in our tests on 54 other crystals with direct gaps over 1.2 eV, it missed the refractive index measured below the gap by 3% on average."}, "notes": ["Spin–orbit coupling, which is left out, splits a partly filled f shell, and may change the gap and this spectrum markedly.", "The onsets share the error of HSE06's gap. We have no test on trivalent europium, whose empty 4f level may set the gap, and in our tests on three chalcogenides of divalent europium, whose gaps start from 4f levels, HSE06 was 1 to 1.5 eV narrower than the measured gap.", "Coordinates of k are in the reciprocal axes of the conventional cell.", "The remaining notes are on the crystal's structure and ground state.", "r²SCAN puts Eu's filled 4f levels too high, which narrows the gap of a compound of divalent Eu or closes it, and its volume can be 5% too small. It also binds trivalent Eu too weakly, by about 0.6 eV for each Eu atom beyond its usual error, in our test against measurement.", "Beside the open 4f shell of trivalent Ce, Eu or Yb, the gap in r²SCAN usually opens at the 4f levels, and was 4 to 8 times too narrow in our tests on five oxides.", "r²SCAN can choose the wrong magnetic order, or give one to a crystal that really has none."], "caution": "Some of these results are doubtful; see the notes after them.", "structure": {"cell": {"a": 16.35, "b": 7.051, "c": 9.704, "beta": 126.11}, "sites": [["Li", "4e", 0, 0.2027, 0.25], ["Eu", "4e", 0, 0.6989, 0.25], ["P", "8f", 0.1376, 0.0586, 0.1614], ["P", "8f", 0.1478, 0.3414, 0.5958], ["O", "8f", 0.0646, 0.0067, 0.2009], ["O", "8f", 0.0732, 0.4046, 0.4159], ["O", "8f", 0.1138, 0.2226, 0.047], ["O", "8f", 0.1284, 0.3812, 0.7249], ["O", "8f", 0.1591, 0.1173, 0.5842], ["O", "8f", 0.2439, 0.0862, 0.3432]], "relaxed_in": "r²SCAN", "starting_structure": "a calculated one from the Materials Project"}, "values": {"refractive_index_at_long_wavelengths": 1.58, "electronic_permittivity": 2.5, "refractive_index_at_589_nm": 1.6, "refractive_index_at_589_nm_by_polarisation": {"along b": 1.58, "at 58° from a": 1.58, "at 22° from c": 1.63}, "birefringence_at_long_wavelengths": 0.044, "birefringence_at_589_nm": 0.05, "abbe_number": 50, "onset_of_direct_absorption_at_1_per_μm_eV": 3.71, "onset_above_band_gap_eV": 0.03, "onset_of_direct_absorption_at_10_per_μm_eV": 10.08, "direct_absorption_at_589_nm_per_μm": 0, "efficiency_of_an_ideal_solar_cell_0.5_μm_thick_by_direct_absorption_percent": 0.5}, "ground_state": {"method": "r²SCAN", "program": "dft", "energy_above_hull_meV_per_atom": 0, "magnetic_order": "ferromagnetic", "kind_of_order_is_decided_in_this_method": false}, "notes_on_the_results": {"notes": ["Every transition is moved up by 2.90 eV, which makes the least direct gap 3.69 eV, as in HSE06. That is also its band gap.", "The transition across r²SCAN's least direct gap, at a point near k = (0, 0.35, 0), is forbidden or nearly so: its Kane energy 2|p|²/m is under 0.01 eV. No transition at that point up to 3.0 eV higher has a mean Kane energy of 1 eV.", "The polarisations' onsets lie close together: their spread, from where one reaches 1 per μm to where all do, is 0.04 eV.", "Up to 11 eV, the mean ε₂, smoothed, has peaks of 0.43 at 4.1 eV and 0.54 at 10.2 eV.", "The shift exceeds the gap that it corrects, so the strength of the absorption near the edge is uncertain. Where that absorption is strong, the index is uncertain too, even at long wavelengths. In a magnet one shift for all transitions is crude, and those within an ion's own shell, which colour many such crystals, are missing. r²SCAN misplaces the f levels of Eu, so the transitions from or to them are unreliable.", "The remaining notes are on the crystal's structure and ground state.", "Its Eu has a moment of about 6 μB, which marks it as trivalent, or nearly so. The real trivalent ion has no moment in its ground state, since its orbital moment, which is left out here, cancels its spin. r²SCAN also puts its one empty majority-spin 4f level at or just above the Fermi level, which closes any real gap or makes it far too narrow.", "The magnetic order is undecided, since the lowest states are too close to rank with confidence."]}, "run_times": {"this_property": ["HSE06 single point with band energies (36 atoms, 3×3×3 k-mesh, bands at 7 k-points, spin-polarised): 2.4 min on 16 vCPUs (AMD EPYC).", "r²SCAN single point with independent-particle optics, 2 runs (36 atoms, 96 k-points, spin-polarised): 1.8 min (1 k-point for the optics, 69 empty bands) and 24 min (125 empty bands) on 16 vCPUs (AMD EPYC).", "Together these used 7.5 vCPU-hours."]}}